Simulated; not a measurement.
{"property": "XPS core-level shifts at a defect", "host": "monoclinic HfO₂", "formula": "HfO2", "space_group": "P2_1/c", "defect": "Sn on a site of Hf", "symbol": "Sn_Hf(-2)", "charge": -2, "series": ["Core-level shifts of Sn in monoclinic HfO₂", "Core-level shifts of the host's atoms around a guest on a site of Hf in monoclinic HfO₂"], "method": "Every value is calculated by DFT, and not measured, in the plane-wave PAW program VASP 6.6.1. The cell has 144 sites, on a lattice from r²SCAN in our DFT code, with one mean-value k-point, a cutoff of 410 eV and the PAW files Hf_sv_GW, O and Sn_d. The start is the lowest state of this charge in an earlier search of many sites, shapes and spins, in r²SCAN and HSE06. Its relaxation is in the meta-GGA r²SCAN, as a closed shell. That state's bonds, charges and core levels are used to choose at most three atoms, within 5.5 Å of the defect. On that structure, r²SCAN, the screened hybrid HSE06 and the GGA PBEsol give each one's binding energy as the difference of two total energies (ΔSCF), without and with a whole core hole. Its electron leaves the cell, the valence electrons relax, and the atoms and the other core electrons are held. The hole has no spin, and there is no spin–orbit coupling. Such an energy holds a constant of the PAW file, so only its shift is given, from a reference in the same supercell. Our own code aligns each cell with the perfect one by its far atoms' core levels, and takes out the potential of a charged defect's images, as Kumagai and Oba's point charges (Phys. Rev. B 89, 195205) in the crystal's calculated static permittivity. Bader charges are from critic2, with the smooth valence density summed in the whole density's basins, so they can differ from all-electron ones. The warm-ups start from neutral atoms' density, which in a charged cell draws a harmless warning from VASP's mixer (BRMIX).", "definitions": "A positive shift is to a higher binding energy. It's that between two peaks of one sample, with one Fermi level, in the limit of few defects. A defect that moves the Fermi level also moves all the peaks together, which isn't counted. A charged defect's own potential is counted, with no screening by free carriers or by a nearby defect of the other sign. The initial-state part is from the Kohn–Sham core level in the ground state, and the screening part is the rest, which is negative where the electrons screen the hole better than at the reference. The final state is the one that an SCF with a closed shell reached, and there are no satellites, widths or intensities. Few atoms lie beside a dilute defect, so a shift doesn't show that its peak could be seen. A small v is a vacancy.", "lab_check": "This method missed its lab check, whose mark was a mean miss of 25%. On 36 shifts of a host's atom with one or two known bonds changed, r²SCAN's mean miss was 0.63 eV, or 56% of the measured shifts' mean size (59% in HSE06 and 52% in PBEsol). Of the 34 that were measured at 0.3 eV or more, it gave 33 the right sign and 1 almost no shift, but it gave the smaller shift of Si–H in silicon the wrong sign. All are lines of O, C, Si, Ge or As, so no metal's line was checked, and none was measured at a lone defect in a bulk crystal. They are of the same bond at a surface, at an interface or in a film, where its strain, screening and charge differ. Our shift was too large in 13 of the 14 where our defect was charged (mostly O–H), and too small in 15 of the 22 where it was neutral. On 6 shifts between two forms of a guest, mostly in heavily doped or implanted samples, r²SCAN's mean miss was 2.55 eV (89%), with every sign right. Most of that miss is from two shifts in SiO₂ between forms of opposite charge, which it made about 2.5 times too large.", "known_error": "In our tests in r²SCAN, a cell about twice as large moved 35 shifts at 16 charged defects by a mean 0.02 eV (1.5% of their mean size) and at most 0.08, and 12 shifts at 6 neutral ones by a mean 0.04 eV (6%) and at most 0.15, at a deep defect in silicon. A cutoff of 600 eV with harder PAW files for the light elements moved 20 shifts by a mean 0.01 eV (0.7%). Like atoms' core levels in the perfect cells differ by up to 0.04 eV, and mostly by under 0.01, so a shift of under 0.1 eV means little. Searching 61 defects again, with three times the random moves, found a lower state at 7 of their 183 stable charges (4%).", "lines": [{"line": "Sn 3d", "atom": "Sn1", "which": "the defect's own Sn", "neighbours_in_r²SCAN": "7 O at 2.14 to 2.60 Å", "Bader_charge_in_r²SCAN_e": 1.53, "against": "the line of Sn_Hf(0) in the same crystal", "shift_eV": {"r²SCAN": -2.4, "HSE06": -2.48, "PBEsol": -2.19}, "agreement_between_methods": "The three methods agree on the sign. They span 0.29 eV, or 12% of their mean size.", "parts_in_r²SCAN_eV": {"initial_state": -2.23, "screening": -0.17}, "alignment_and_images_included_in_r²SCAN_eV": -0.35, "reference_sites_in_r²SCAN": [{"neighbours": "7 O at 2.04 to 2.39 Å", "Bader_charge_e": 2.56}]}, {"line": "O 1s", "atom": "O3", "which": "the O whose bonds the defect changes most, or one of several such, which is on or near a site of its own, 2.2 Å from the nearest part of the defect", "neighbours_in_r²SCAN": "2 Hf at 1.98 to 2.07 Å and 1 Sn at 2.16 Å", "Bader_charge_in_r²SCAN_e": -1.29, "against": "the line of O on the same kind of site in the perfect crystal", "shift_eV": {"r²SCAN": -0.87, "HSE06": -0.91, "PBEsol": -0.83}, "shift_from_the_mean_line_of_all_its_sites_eV": {"r²SCAN": -1.11, "HSE06": -1.17, "PBEsol": -1.07}, "agreement_between_methods": "The three methods agree on the sign. They span 0.08 eV, or 9% of their mean size.", "parts_in_r²SCAN_eV": {"initial_state": -0.69, "screening": -0.18}, "alignment_and_images_included_in_r²SCAN_eV": -0.32, "reference_sites_in_r²SCAN": [{"share": 0.5, "neighbours": "4 Hf at 2.14 to 2.25 Å", "Bader_charge_e": -1.35, "shift_from_the_mean_eV": 0.24}, {"is_this_atom's": true, "share": 0.5, "neighbours": "3 Hf at 2.04 to 2.14 Å", "Bader_charge_e": -1.29, "shift_from_the_mean_eV": -0.24}]}, {"line": "O 1s", "atom": "O8", "which": "of the O at and around the defect, the one with the largest initial-state shift, which is on or near a site of its own, 2.6 Å from the nearest part of the defect", "neighbours_in_r²SCAN": "3 Hf at 2.10 to 2.16 Å and 1 Sn at 2.60 Å", "Bader_charge_in_r²SCAN_e": -1.34, "against": "the line of O on the same kind of site in the perfect crystal", "shift_eV": {"r²SCAN": -1.04, "HSE06": -1.08, "PBEsol": -0.97}, "shift_from_the_mean_line_of_all_its_sites_eV": {"r²SCAN": -0.79, "HSE06": -0.82, "PBEsol": -0.73}, "agreement_between_methods": "The three methods agree on the sign. They span 0.11 eV, or 11% of their mean size.", "parts_in_r²SCAN_eV": {"initial_state": -0.86, "screening": -0.18}, "alignment_and_images_included_in_r²SCAN_eV": -0.32, "reference_sites_in_r²SCAN": [{"is_this_atom's": true, "share": 0.5, "neighbours": "4 Hf at 2.14 to 2.25 Å", "Bader_charge_e": -1.35, "shift_from_the_mean_eV": 0.24}, {"share": 0.5, "neighbours": "3 Hf at 2.04 to 2.14 Å", "Bader_charge_e": -1.29, "shift_from_the_mean_eV": -0.24}]}], "structure_in_r²SCAN": {"shape": "One Sn lies on a 7-fold site of Hf, with 7 O at 2.14 to 2.60 Å.", "largest_force_eV_per_Å": 0.03, "triplet_above_the_closed_shell_at_this_structure_and_k_point_eV": 2.16, "nearest_and_most_shifted_atoms": {"columns": "atom, x, y and z (Å from the defect's middle), Bader charge (e), and initial-state shift (eV; Hf 4f, O 1s and Sn 3d) from its own site in the perfect crystal, or for one of the defect's own atoms from its reference", "rows": ["Sn1 0.000 0.000 0.000 +1.53 -2.23", "O2 -1.849 -1.021 -0.314 -1.30 -0.51", "O3 -1.073 1.717 0.753 -1.29 -0.69", "O4 -0.675 0.727 -2.034 -1.30 -0.53", "O5 0.915 -1.607 1.619 -1.33 -0.80", "O6 1.388 -1.674 -1.288 -1.32 -0.67", "O7 1.883 1.298 -1.144 -1.34 -0.84", "O8 1.385 1.226 1.820 -1.34 -0.86", "Hf9 -2.367 -0.393 -2.203 +2.62 -0.47", "Hf10 -0.308 2.212 2.617 +2.64 -0.49", "Hf11 0.580 2.188 -2.623 +2.62 -0.49", "Hf12 2.307 2.597 0.430 +2.65 -0.41", "Hf13 2.365 -2.544 0.443 +2.65 -0.39", "Hf14 2.773 -0.383 -2.177 +2.65 -0.46", "Hf15 1.912 -0.387 3.055 +2.64 -0.45", "O16 -2.031 -1.907 2.342 -1.31 -0.29", "O17 3.223 -1.809 2.307 -1.29 -0.58", "O18 -4.043 -1.517 -1.230 -1.35 -0.55"]}, "references": {"Sn_Hf(0)": "One Sn lies on a 7-fold site of Hf, with 7 O at 2.04 to 2.39 Å."}, "primitive_cell_Å": ["5.1136 0.0000 -0.0068", "0.0000 5.1816 0.0000", "-0.8647 0.0000 5.2237"], "supercell_matrix": [[-1, 2, -1], [1, 2, 1], [2, -1, -1]], "nearest_image_Å": 12.4}, "run_times": ["r²SCAN relaxation in VASP, with core levels and a triplet's single point, 2 runs (144 atoms): 900 to 1,025 s each on 16 vCPUs (AMD EPYC, Intel Xeon).", "r²SCAN relaxation of the perfect cell in VASP, with core levels and Bader charges (144 atoms): 341 s on 16 vCPUs (AMD EPYC).", "r²SCAN single point in VASP, and its Bader charges in critic2, 3 runs (144 atoms): 270 to 323 s each on 16 vCPUs (AMD EPYC).", "r²SCAN single points without a core hole and with each, in VASP, from a semilocal warm-up, 3 runs (144 atoms): 508 to 934 s each on 16 vCPUs (AMD EPYC).", "HSE06 single point without a core hole, in VASP, from a semilocal warm-up, 3 runs (144 atoms): 1,096 to 2,188 s each on 16 vCPUs (AMD EPYC, Intel Xeon).", "HSE06 single point with a core hole, in VASP, from a semilocal warm-up, 6 runs (144 atoms): 1,254 to 1,744 s each on 16 vCPUs (AMD EPYC, Intel Xeon).", "PBEsol single points without a core hole and with each, in VASP, from a semilocal warm-up, 3 runs (144 atoms): 199 to 549 s each on 16 vCPUs (AMD EPYC).", "PBEsol single point without a core hole, in VASP, from a semilocal warm-up (144 atoms): 222 s on 16 vCPUs (AMD EPYC)."]}